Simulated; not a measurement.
{"material": "amorphous SiO₂/largely crystalline HfO₂ with an oxide layer of 50% Ac and 50% P", "family": "dipole layers between amorphous silica and largely crystalline hafnia", "design": {"dopant": "P", "codopant": "Ac", "share": 50}, "added_cations_1e14_per_cm2": {"Ac": 3.63, "P": 3.63}, "method": "Learned potentials made this structure. NEP89 quenched the two films, and PET-MAD relaxed them, and then, with every mass set to 25 u, melted the middle of the stack at 5000 K, held it at 3200 K for 4.5 ps, cooled it to 1400 K in 9 ps and then to 100 K, and relaxed it. r²SCAN at 500 eV (PAW, Γ point, dipole correction) then relaxed it for up to 12 steps, towards 0.12 eV/Å. Atoms tagged 0 stayed where the potentials put them, and those tagged 2 moved as one body. The undoped stacks' and crystalline oxides' values were calculated beforehand in the DFT code, with the same PAW files. A threshold shift is the vacuum step of a blank, which is the same stack with a layer of HfO₂, less this stack's. In trials with P alone, no chain of bonds joined the silica to the hafnia in 3 of 16 cells. The shift of such a cell is that of two separate faces with the oxide between them, and not of a bonded gate stack.", "check_against_measurements": "This method missed its check: for six elements, differences between mean shifts were 0.32 V off, where 0.25 was allowed and predicting no change gives 0.44. That supports a large change's direction, and not its size. The other quantities are unchecked. No measured shift was compared for Ac. No measured shift was compared for P.", "limits": "There is no silicon channel, gate metal or fixed charge, and the layer was put at the interface by hand. The potentials have no explicit long-range electrostatics. PET-MAD's energies favour large dipoles more than r²SCAN's do, so it probably exaggerates differences between layers. The slab's free faces can set its gap. The melt's height is fixed by an assumed volume for each oxide, which the added thickness mostly repeats.", "note": "This is one small glass. Its step scatters from glass to glass by 0.6 to 1.2 V, depending on the layer, so only the mean of many is a prediction. A state's shares are as the DFT code divides it among the atoms, and another division would give other shares.", "zero_of_the_shifts": "The blank only adds HfO₂ to HfO₂, which should shift nothing, yet its vacuum step lies 0.26 ± 0.05 V from that of the stack with no layer, for an unknown cause. So the zero of these shifts is unsure by about that much, and those from the blank were mostly more negative than the measured ones.", "threshold_shift_of_all_cells_V": {"mean": -0.328, "standard_error": 0.091, "cells": 127, "mean_from_the_stack_with_no_layer": -0.067}, "r2SCAN": {"vacuum_step_hafnia_less_silica_eV": -3.241, "slab_gap_eV": 3.019, "highest_filled_state_shares": {"Si": 0.03, "O": 0.95, "Hf": 0.0, "P": 0.0, "Ac": 0.01}, "lowest_empty_state_shares": {"Si": 0.0, "O": 0.46, "Hf": 0.54, "P": 0.0, "Ac": 0.0}, "threshold_shift_V": 0.936, "largest_force_left_eV_per_angstrom": 0.107, "dopants": {"Ac": {"effective_coordination_number": 5.48, "oxygen_bond_angstrom": 2.5, "share_of_its_oxygens_on_Si": 0.43, "share_of_its_oxygens_on_Hf": 0.24}, "P": {"effective_coordination_number": 3.92, "oxygen_bond_angstrom": 1.538, "share_of_its_oxygens_on_Si": 0.06, "share_of_its_oxygens_on_Hf": 0.44}}, "Si_O_Si_bridges": 44, "oxygens_on_one_Si": 8, "O_O_bonds": 0}, "structure_from_the_learned_potentials": {"cell_angstrom": [10.5, 10.5, 30.0], "elements": "Si O Si Si Si O O Si O O Si O O O O O Si O Si O O O O Si O Si Si O O O O Si O O O Si Si Si O O O Si Si Si Si O Si O O O O O O Si O O Si O O O O O O O O O Si O O Si O O Hf Hf O O O O Hf O Hf O O O O O O O Hf O O O O Hf Hf O O O Hf Hf O O Hf Hf O O O Hf O O O O O O O Hf Hf O Hf O O O O O O O O Hf O Hf O Hf Hf O O Hf O Hf O Hf O Hf Hf O O O O O P O Ac O O Ac O O Ac P Ac O P O P O O O O O", "tags": "000101000001100001110101011000110100001110110110101011000011010011101011212221211122111211212222122122212211221122212211112211121211211221221111111111111111111111111111", "positions_angstrom": [[4.517, 4.554, 6.124], [3.075, 4.313, 6.817], [4.161, 9.939, 6.141], [9.557, 1.213, 12.32], [8.043, 7.101, 6.206], [4.232, 0.533, 10.173], [4.951, 3.144, 5.467], [3.866, 0.668, 8.622], [1.1, 3.578, 8.484], [8.564, 9.489, 8.572], [5.426, 1.963, 6.484], [9.76, 7.576, 13.734], [2.152, 3.313, 13.883], [9.339, 2.092, 8.212], [1.422, 2.11, 6.376], [8.844, 5.83, 5.61], [1.598, 0.598, 6.957], [8.664, 8.7, 11.147], [5.501, 0.569, 11.161], [6.243, 7.026, 12.116], [9.036, 8.365, 6.268], [7.418, 4.006, 11.23], [6.899, 2.22, 7.05], [8.955, 4.026, 11.625], [2.257, 0.732, 8.436], [5.287, 6.159, 11.171], [8.367, 9.919, 10.171], [7.51, 6.721, 7.704], [4.508, 1.939, 7.838], [8.569, 0.456, 6.315], [9.377, 5.506, 12.107], [10.456, 6.391, 12.895], [5.689, 4.797, 7.231], [3.015, 5.913, 13.622], [2.621, 10.382, 5.922], [6.006, 6.187, 8.003], [9.541, 4.578, 6.326], [8.461, 1.982, 6.831], [5.058, 4.641, 11.772], [5.724, 6.104, 9.593], [9.228, 0.725, 10.79], [9.264, 9.726, 7.105], [6.164, 3.536, 12.194], [2.038, 4.852, 14.383], [1.624, 3.633, 6.931], [5.726, 2.067, 11.639], [3.786, 9.946, 13.482], [5.227, 0.574, 5.669], [6.6, 3.384, 13.726], [0.638, 4.596, 6.066], [3.017, 8.573, 13.095], [5.017, 7.252, 7.282], [1.226, 6.93, 12.048], [2.801, 7.064, 12.468], [9.304, 4.631, 7.959], [4.519, 5.859, 5.133], [5.155, 7.275, 5.656], [0.322, 10.137, 7.15], [9.199, 2.823, 12.708], [3.768, 6.816, 11.225], [6.736, 7.377, 5.272], [0.52, 5.414, 14.095], [4.384, 8.617, 5.234], [4.37, 9.854, 7.78], [8.667, 0.43, 13.415], [9.901, 3.617, 10.407], [1.574, 1.745, 13.846], [8.979, 3.137, 5.809], [5.078, 10.168, 12.502], [10.008, 3.449, 8.844], [2.889, 0.766, 13.658], [0.669, 1.284, 12.566], [3.72, 2.878, 23.347], [4.926, 4.958, 20.804], [8.963, 1.467, 22.862], [3.722, 1.506, 24.821], [1.972, 3.996, 23.045], [0.717, 1.568, 15.186], [0.221, 2.881, 23.342], [2.828, 3.138, 18.272], [9.036, 1.78, 20.511], [0.039, 2.815, 21.351], [5.468, 1.467, 22.861], [3.718, 6.765, 24.792], [0.387, 8.197, 21.202], [2.067, 9.569, 19.102], [4.119, 8.348, 17.04], [1.975, 9.252, 23.033], [3.69, 8.362, 19.069], [6.787, 5.676, 20.795], [7.22, 4.326, 24.866], [3.198, 8.122, 21.103], [3.717, 4.323, 24.867], [0.223, 8.136, 23.313], [5.468, 5.474, 24.431], [8.969, 3.993, 23.05], [4.095, 3.098, 21.208], [3.726, 9.562, 24.851], [8.973, 0.211, 24.439], [1.882, 10.257, 20.945], [5.468, 3.994, 23.055], [0.222, 4.326, 24.86], [7.223, 8.132, 23.317], [1.187, 3.43, 19.87], [0.219, 6.766, 24.785], [5.466, 6.721, 22.839], [5.88, 1.234, 19.535], [1.671, 6.651, 20.681], [5.477, 9.25, 23.036], [1.972, 6.725, 22.835], [7.891, 0.171, 20.707], [2.796, 4.979, 20.178], [7.217, 1.508, 24.823], [0.224, 9.563, 24.851], [0.222, 1.507, 24.812], [9.054, 8.975, 20.533], [3.724, 8.133, 23.315], [7.217, 6.766, 24.794], [2.86, 5.12, 17.82], [5.584, 8.963, 19.348], [0.288, 5.257, 20.88], [2.149, 9.404, 15.938], [8.964, 6.722, 22.836], [7.227, 9.562, 24.856], [7.141, 8.416, 21.232], [4.759, 6.555, 19.518], [10.374, 0.092, 20.681], [1.972, 5.474, 24.424], [8.78, 6.971, 20.004], [7.218, 2.879, 23.348], [10.228, 2.216, 18.926], [6.798, 7.23, 19.392], [8.97, 5.473, 24.426], [3.751, 0.36, 17.175], [7.709, 3.187, 21.167], [5.475, 0.211, 24.44], [1.976, 1.469, 22.86], [8.738, 5.107, 20.975], [8.972, 9.251, 23.034], [1.976, 0.212, 24.437], [3.917, 0.205, 20.821], [4.112, 1.996, 19.577], [5.904, 10.271, 20.845], [4.661, 5.033, 16.948], [2.171, 6.932, 18.646], [9.59, 6.202, 17.295], [9.49, 3.788, 16.626], [6.788, 5.791, 17.93], [5.937, 4.542, 17.659], [0.743, 4.624, 18.218], [0.319, 7.644, 15.932], [10.122, 9.611, 17.341], [8.008, 0.441, 16.905], [8.104, 2.368, 15.228], [2.147, 5.198, 15.971], [8.361, 8.59, 15.981], [7.598, 8.591, 13.164], [3.632, 9.605, 16.311], [1.2, 0.973, 17.422], [6.783, 10.371, 10.471], [9.728, 4.767, 17.75], [8.107, 8.912, 18.524], [8.564, 9.557, 17.15], [6.636, 3.452, 16.924], [4.478, 9.706, 14.982], [8.91, 4.458, 19.028], [2.074, 1.591, 20.013], [5.372, 3.954, 19.059]]}, "structure_after_r2SCAN": {"cell_angstrom": [10.5, 10.5, 30.0], "elements": "Si O Si Si Si O O Si O O Si O O O O O Si O Si O O O O Si O Si Si O O O O Si O O O Si Si Si O O O Si Si Si Si O Si O O O O O O Si O O Si O O O O O O O O O Si O O Si O O Hf Hf O O O O Hf O Hf O O O O O O O Hf O O O O Hf Hf O O O Hf Hf O O Hf Hf O O O Hf O O O O O O O Hf Hf O Hf O O O O O O O O Hf O Hf O Hf Hf O O Hf O Hf O Hf O Hf Hf O O O O O P O Ac O O Ac O O Ac P Ac O P O P O O O O O", "tags": "000101000001100001110101011000110100001110110110101011000011010011101011212221211122111211212222122122212211221122212211112211121211211221221111111111111111111111111111", "positions_angstrom": [[4.517, 4.554, 6.124], [3.075, 4.313, 6.817], [4.161, 9.939, 6.141], [9.588, 0.968, 12.252], [8.043, 7.101, 6.206], [4.206, 0.525, 10.175], [4.951, 3.144, 5.467], [3.866, 0.668, 8.622], [1.1, 3.578, 8.484], [8.564, 9.489, 8.572], [5.426, 1.963, 6.484], [9.821, 7.298, 13.632], [2.218, 2.997, 13.6], [9.339, 2.092, 8.212], [1.422, 2.11, 6.376], [8.844, 5.83, 5.61], [1.598, 0.598, 6.957], [8.537, 8.557, 11.092], [5.478, 0.399, 11.148], [6.086, 6.776, 12.155], [9.036, 8.365, 6.268], [7.383, 3.614, 11.1], [6.899, 2.22, 7.05], [8.886, 3.773, 11.589], [2.257, 0.732, 8.436], [5.227, 5.941, 11.109], [8.316, 9.813, 10.15], [7.51, 6.721, 7.704], [4.508, 1.939, 7.838], [8.569, 0.456, 6.315], [9.156, 5.289, 12.1], [10.387, 6.092, 12.744], [5.689, 4.797, 7.231], [2.948, 5.665, 13.467], [2.621, 10.382, 5.922], [6.006, 6.187, 8.003], [9.541, 4.578, 6.326], [8.461, 1.982, 6.831], [5.037, 4.394, 11.635], [5.771, 6.021, 9.581], [9.226, 0.575, 10.728], [9.264, 9.726, 7.105], [6.144, 3.336, 12.161], [2.022, 4.503, 14.135], [1.624, 3.633, 6.931], [5.671, 1.799, 11.888], [3.78, 9.585, 13.3], [5.227, 0.574, 5.669], [6.656, 3.389, 13.672], [0.638, 4.596, 6.066], [2.913, 8.283, 12.887], [5.017, 7.252, 7.282], [1.139, 6.569, 11.833], [2.701, 6.773, 12.268], [9.304, 4.631, 7.959], [4.519, 5.859, 5.133], [5.155, 7.275, 5.656], [0.322, 10.137, 7.15], [9.221, 2.572, 12.655], [3.684, 6.529, 11.046], [6.736, 7.377, 5.272], [0.493, 5.043, 13.879], [4.384, 8.617, 5.234], [4.37, 9.854, 7.78], [8.709, 0.162, 13.346], [9.941, 3.546, 10.414], [1.656, 1.431, 13.661], [8.979, 3.137, 5.809], [5.084, 9.808, 12.35], [10.008, 3.449, 8.844], [2.959, 0.446, 13.493], [0.706, 0.995, 12.42], [3.782, 2.224, 23.181], [4.982, 4.326, 20.64], [9.025, 0.813, 22.696], [3.784, 0.851, 24.656], [2.034, 3.342, 22.879], [0.872, 1.259, 15.039], [0.283, 2.227, 23.177], [2.838, 2.545, 18.118], [9.083, 1.155, 20.323], [0.069, 2.196, 21.201], [5.53, 0.813, 22.695], [3.78, 6.111, 24.627], [0.456, 7.582, 21.052], [2.173, 8.931, 18.929], [4.194, 7.866, 16.83], [2.037, 8.598, 22.867], [3.77, 7.709, 18.843], [6.855, 5.036, 20.649], [7.282, 3.672, 24.7], [3.251, 7.503, 20.931], [3.779, 3.669, 24.702], [0.285, 7.482, 23.148], [5.53, 4.82, 24.265], [9.03, 3.339, 22.885], [4.142, 2.451, 21.042], [3.788, 8.908, 24.686], [9.035, -0.443, 24.273], [1.951, 9.607, 20.748], [5.53, 3.339, 22.89], [0.284, 3.672, 24.694], [7.285, 7.478, 23.152], [1.246, 2.812, 19.735], [0.281, 6.111, 24.619], [5.528, 6.066, 22.673], [5.929, 0.607, 19.362], [1.743, 6.034, 20.495], [5.539, 8.596, 22.87], [2.034, 6.071, 22.669], [7.934, -0.442, 20.626], [2.864, 4.379, 20.066], [7.279, 0.854, 24.657], [0.286, 8.909, 24.686], [0.284, 0.853, 24.647], [9.111, 8.371, 20.385], [3.786, 7.479, 23.149], [7.279, 6.112, 24.628], [2.81, 4.492, 17.58], [5.643, 8.341, 19.168], [0.356, 4.648, 20.744], [2.197, 8.928, 15.772], [9.026, 6.068, 22.67], [7.289, 8.908, 24.691], [7.185, 7.783, 21.08], [4.847, 5.962, 19.417], [10.431, -0.522, 20.482], [2.034, 4.82, 24.258], [8.849, 6.363, 19.886], [7.279, 2.225, 23.183], [10.288, 1.66, 18.794], [6.871, 6.611, 19.249], [9.032, 4.819, 24.26], [3.806, -0.133, 17.03], [7.754, 2.539, 21.03], [5.537, -0.443, 24.274], [2.038, 0.815, 22.694], [8.807, 4.489, 20.825], [9.034, 8.596, 22.868], [2.038, -0.443, 24.272], [3.974, -0.39, 20.698], [4.146, 1.355, 19.382], [5.952, 9.644, 20.649], [4.653, 4.504, 16.83], [2.263, 6.298, 18.45], [9.646, 5.675, 17.239], [9.49, 3.278, 16.491], [6.821, 5.166, 17.784], [5.92, 3.955, 17.513], [0.771, 4.028, 18.088], [0.371, 7.11, 15.793], [10.195, 8.974, 17.291], [8.194, -0.043, 16.898], [8.033, 1.986, 15.027], [2.126, 4.732, 15.753], [8.344, 8.106, 15.904], [7.561, 8.273, 13.146], [3.675, 9.133, 16.136], [1.207, 0.437, 17.208], [6.755, 10.34, 10.364], [9.755, 4.221, 17.624], [8.154, 8.35, 18.442], [8.64, 9.032, 17.077], [6.537, 2.825, 16.782], [4.489, 9.278, 14.792], [8.95, 3.87, 18.905], [2.12, 0.958, 19.84], [5.382, 3.349, 18.909]]}, "run_times": ["melt and quench of 2 cells with the learned potential PET-MAD, 64 runs (168 atoms): 2,144 to 7,727 s each on 4 vCPUs (AMD EPYC, Intel Xeon).", "r²SCAN relaxation, 127 runs (168 atoms): 392 to 2,006 s each on 16 vCPUs (AMD EPYC, Intel Xeon).", "HSE06 single point, 4 runs (168 atoms): 931 to 1,715 s each on 16 vCPUs (AMD EPYC, Intel Xeon)."]}